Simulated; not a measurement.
{"formula": "K3Mn2O8", "space_group": "R-3m", "property": "band gap", "method": {"name": "HSE06, without phonons or spin–orbit coupling", "program": "dft", "known_error": "In our tests on 44 magnetic insulators of 3d metals, HSE06 missed the measured gap, mostly an edge of absorption, by 0.7 eV on average, and was usually too wide."}, "notes": ["Those differ slightly, which adds to the error of any difference between the runs, and can by itself fail a check.", "The least direct gap is taken within one spin.", "HSE06's band edges were sought on its k-mesh, at points where the ground state's bands lie at or near their edges, and where its own levels pointed to a narrower gap. So a place that symmetry doesn't fix is usually taken from those bands, and is only rough.", "HSE06 can hold up moments and open a false gap in a compound that is really a metal, as many with one d electron or a mixed valence are.", "Coordinates of k are in the reciprocal axes of the conventional cell.", "The remaining notes are on the crystal's structure and ground state.", "r²SCAN+U can choose the wrong magnetic order, or give one to a crystal that really has none."], "caution": "The crystal's structure or ground state is in some doubt; see the notes after the results.", "structure": {"cell": {"a": 5.724, "c": 21.168}, "sites": [["K", "3a", 0, 0, 0], ["K", "6c", 0, 0, 0.2036], ["Mn", "6c", 0, 0, 0.4077], ["O", "6c", 0, 0, 0.3316], ["O", "18h", 0.1536, 0.8464, 0.5663]], "relaxed_in": "r²SCAN+U (U = 1.7 eV on Mn)", "starting_structure": "a calculated one from the Materials Project"}, "values": {"band_gap_eV": 0.18, "gap_type": "indirect", "valence_top_at": "zone-boundary point k = (0.5, 0, 0.5)", "conduction_bottom_at": "near k = (0.17, 0.17, 1.5)", "least_direct_gap_eV": 0.33, "least_direct_gap_at": "zone-boundary point k = (0, 0.5, 1)", "sizes_of_the_largest_moments_within_atomic_spheres_μB": {"Mn": 0.51}}, "ground_state": {"method": "r²SCAN+U", "program": "dft", "energy_above_hull_meV_per_atom": 41, "band_gap_eV": 0.0, "magnetic_order": "ferromagnetic", "kind_of_order_is_decided_in_this_method": false}, "notes_on_the_results": {"notes": ["Both edges belong to the majority spin.", "The remaining notes are on the crystal's structure and ground state.", "The magnetic order is undecided, since the lowest states are too close to rank with confidence.", "In its magnetic order, a distortion strains the crystal by up to 0.2%, which is averaged out in the structure that is given.", "The crystal comes out as a metal with its U, which suits insulators: a U favours moments, and an order of charges or orbitals that would open a gap can be missed."]}, "run_times": {"this_property": ["HSE06 single point with band energies, 2 runs (13 atoms, 75 k-points, spin-polarised): 43 s (bands at 8 k-points) and 56 s (bands at 7 k-points) on 16 vCPUs (AMD EPYC).", "PBEsol+U single point, 2 runs (13 atoms, 15 k-points, spin-polarised): 5 to 6 s each on 4 vCPUs (AMD EPYC).", "PBEsol+U search for the lowest filling of the orbitals (13 atoms, 15 k-points, spin-polarised, light settings): 98 s on 4 vCPUs (AMD EPYC).", "HSE06 single point with band energies (13 atoms, 75 k-points, bands at 8 k-points, spin-polarised): 5.3 min on 16 vCPUs (AMD EPYC).", "Together these used 2.0 vCPU-hours."]}}